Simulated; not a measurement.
{"formula": "AgBr", "space_group": "Fm-3m", "property": "the optical frequencies, with the atoms that move in each", "method": {"name": "lattice dynamics at Γ, starting from the crystal as relaxed in RPBE", "program": "our DFT code", "run_in": "RPBE", "as_run": ["Our DFT code calculated the vibrations at Γ by perturbation theory in RPBE, for the relaxed crystal."], "in_general": "The harmonic frequencies at the zone centre of the primitive cell are calculated in the ground state's own method and magnetic order, for a metal or an insulator. They leave out the longitudinal shift, anharmonicity and the rest of the zone, so they can't show that a crystal is stable. Against 15 or more crystals' measurements, r²SCAN's and HSE06's highest frequency was typically 2 or 3% off, more if soft. Our DFT code gives the force constants, or VASP the forces on displaced atoms, from which our own scripts take them. The scripts impose the crystal's symmetry and the acoustic sum rule, and find the modes."}, "notes": ["Our DFT code calculated the vibrations at Γ by perturbation theory in RPBE, for the relaxed crystal."], "structure": {"cell": {"a": 5.995}, "sites": [["Ag", "4a", 0, 0, 0], ["Br", "4b", 0.5, 0.5, 0.5]], "relaxed_in": "RPBE", "starting_structure": "a measured one from the Crystallography Open Database"}, "values": {"lowest_optical_vibration_at_Γ_in_cm⁻¹": 44, "highest_vibration_at_Γ_without_the_longitudinal_shift_in_cm⁻¹": 44}, "notes_on_the_results": {"notes": ["Optical vibrations at Γ in cm⁻¹: 44 (×3). Its kinetic energy is 57% Br and 43% Ag. In a polar crystal these are the transverse frequencies.", "Each element's frequency in cm⁻¹, if one of its atoms moved in every primitive cell, all in step, with the other atoms held, as a root mean square over sites and directions: Ag 29 and Br 34. The root mean square of all the frequencies at Γ, with the three acoustic ones as zero, is 31 cm⁻¹."]}, "run_times": {"this_calculation": ["Our DFT code, RPBE DFPT Γ-point phonons with their ground state (2 atoms, 7×7×7 k-mesh): 3 s on 4 vCPUs (Intel Xeon)."]}}